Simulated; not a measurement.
{"formula": "CeSi5", "space_group": "Immm", "property": "magnetic ground state among collinear orders", "method": {"name": "r²SCAN", "program": "dft", "known_error": "On compounds of Ce, Yb and the actinides in our tests, it told rightly whether a magnet has a net moment or is an antiferromagnet in 29 of 41, and gave moments to 30 of 43 that have no magnetic order."}, "notes": ["The moments are spins alone, and a site's is that within a sphere whose radius is about 0.4 of its atom's shortest bond.", "The polarisation is averaged over about 0.1 eV.", "r²SCAN leaves the 4f electron of trivalent Ce at the Fermi level, which can make an insulator a metal. A partly filled 4f shell has several states in r²SCAN, and a calculation can end in one that is up to 0.1 eV per atom above the lowest."], "caution": "Some of these results are doubtful; see the notes after them.", "values": {"magnetic_order": "ferromagnetic", "kind_of_order_is_decided_in_this_method": false, "net_moment_μB_per_formula_unit": 0.26, "magnetisation_T": 0.029, "site_moments_μB": {"Ce": 0.25}, "spin_polarisation_at_fermi_level_percent": 6}, "structure": {"cell": {"a": 3.739, "b": 6.044, "c": 9.294}, "sites": [["Ce", "2a", 0, 0, 0], ["Si", "2d", 0.5, 0, 0.5], ["Si", "8l", 0, 0.195, 0.3278]], "relaxed_in": "r²SCAN", "starting_structure": "a calculated one from the Materials Project"}, "ground_state": {"method": "r²SCAN", "program": "dft", "energy_above_hull_meV_per_atom": 154}, "notes_on_the_results": {"notes": ["The magnetic order is undecided, since the lowest states are too close to rank with confidence. The values are for one of them. DFT often gives a metal weak moments that the real one lacks, so this one's may not be real.", "This is the lowest state found from six collinear starts. With the full k-points, and relaxed only where that promised a gain, the best other state, in which the share of Ce–Ce pairs that are opposed is all at 3.74 Å, lies 0.5 meV per Ce higher."]}}